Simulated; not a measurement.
{"formula": "Na8TiAs4", "space_group": "Fd-3m", "property": "elastic stiffness", "method": {"name": "r²SCAN, from the stresses under strains of about 1% with the atoms relaxed, at 0 K", "program": "dft", "known_error": "In our tests of r²SCAN on semiconductors and insulators without moments, the bulk modulus was typically 6% from the measured one (167 crystals), and the shear modulus 4%, mostly too high (57)."}, "notes": ["The constants are the independent ones, in Voigt's notation.", "The first three moduli are a polycrystal's, as Hill's means of Reuss's and Voigt's bounds, and they give the sound speeds and the Debye temperature. The hydrostatic bulk modulus is a single crystal's, in the limit of zero pressure. The minimum conductivity is Cahill's estimate of what vibrations alone would carry in the same solid fully disordered, at high temperature, and isn't the crystal's.", "An elastically stable crystal can still have unstable vibrations.", "The remaining notes are on the crystal's structure and ground state.", "The gap in r²SCAN is typically 20 to 30% too narrow, by our tests."], "values": {"bulk_modulus_GPa": 27.4, "shear_modulus_GPa": 15.5, "young_modulus_GPa": 39.1, "poisson_ratio": 0.26, "elastically_stable": true, "elastic_constants_GPa": {"C11": 42.9, "C12": 19.7, "C44": 18.8}, "density_g_per_cm3": 2.73, "hydrostatic_bulk_modulus_GPa": 27.4, "bulk_modulus_bounds_GPa": [27.4, 27.4], "shear_modulus_bounds_GPa": [15.0, 15.9], "universal_anisotropy_index": 0.29, "bulk_over_shear_modulus": 1.77, "young_moduli_along_x_y_z_GPa": [30.5, 30.5, 30.5], "linear_compressibilities_along_x_y_z_per_TPa": [12.2, 12.2, 12.2], "longitudinal_sound_speed_km_per_s": 4.19, "transverse_sound_speed_km_per_s": 2.38, "mean_sound_speed_km_per_s": 2.65, "debye_temperature_K": 270, "minimum_lattice_thermal_conductivity_W_per_m_K": 0.59}, "structure": {"origin_choice": 2, "cell": {"a": 13.719}, "sites": [["Na", "16c", 0, 0, 0], ["Na", "48f", 0.4039, 0.125, 0.125], ["Ti", "8a", 0.125, 0.125, 0.125], ["As", "32e", 0.23, 0.23, 0.23]], "relaxed_in": "r²SCAN", "starting_structure": "a calculated one from the Materials Project"}, "ground_state": {"method": "r²SCAN", "program": "dft", "energy_above_hull_meV_per_atom": 0, "magnetic_order": "none"}, "run_times": {"this_property": ["r²SCAN relaxation in a fixed cell for the elastic constants, 3 runs (26 atoms, 3×3×3 k-mesh): from 8 s (1 step) to 19 s (5 steps) on 16 vCPUs (AMD EPYC), summing to 44 s."]}}